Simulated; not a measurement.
{"subject": "A step of wet etching: the Ge–Si bond of Ge(GeH₃)(SiH₃)(OH)–SiH₃, attacked in water by peracetic acid, as an oxidant, with 3 further water molecules", "context": "The cluster is a free molecule that stands for one site of SiGe, with no lattice to hold it. The etchant is met in mixtures of HF, H₂O₂ and acetic acid. Clusters and etchants are crossed systematically, so this needn't be a workable etch, and one step's rate isn't a film's etch rate.", "cluster_smiles": "[OH][Ge:1]([SiH3])([GeH3])[SiH3:2]", "etchant_smiles": "[OH:3][O:4]C(C)=O", "numbered_atoms": "1 is the centre, 2 leaves it, and 3 or an atom like it attacks, and parts from 4. Protons on N, O, S and halogens are free to move, so the names are of the starting forms.", "total_charge": 0, "method": {"search": "A learned potential (OrbMol-v2), with a correction for the solvent that we fitted to DFT, searched at random for the complexes, intermediates and saddles, with protons passing directly or by way of the other molecules. It kept only paths on which the named etchant breaks the named bond, though a water may bind the centre too, and which leave the cluster's other bonds whole. So an attack by another of the molecules, on another bond or on a capping group may be faster. Most of that search ran on a quicker network that we taught to copy the potential, which then refined the lowest. All structures are closed shells, so no path by way of radicals, or of the solid's own electrons and holes, was searched.", "structures_and_vibrations": "B3LYP-D4 in PySCF, in a C-PCM continuum of water with SMD's radii (but at least 2 Å for metals), then converged the lowest candidates, followed each saddle downhill to both its ends by relaxations in short steps, and gave the vibrations, by differences of its forces. Its basis is def2-SVP on H to F, and def2-TZVP on heavier atoms without the main groups' f functions, with diffuse functions on N, chalcogens and halogens. Every structure, vibration and energy here is from DFT or beyond. ", "energies": "Final energies are single points by PySCF, in the def2-TZVPD basis with density fitting, in SMD's continuum of water at 25 °C, with SMD18's radii for Br and I and at least 2 Å for each metal. Elements past Kr have def2's scalar-relativistic core potentials, and there is no other relativity, no spin–orbit coupling and no counterpoise correction. The second continuum is C-PCM, with 1.2 times the van der Waals radii (1.32 Å for H, and at least 2.4 Å for metals) and no surface tensions. The values in a vacuum are on the same structures. There most ions with two or more negative charges don't bind their last electrons, which only the basis holds in. CCSD(T) is a composite estimate of its basis limit in a vacuum, with ωB97M-V's solvation energy added: Hartree–Fock in quadruple zeta, MP2's correlation extrapolated from triple and quadruple zeta (both by PySCF), and Psi4's DLPNO-CCSD(T) less its local MP2 in triple zeta, with its normal cut-offs, but for a tight one on pairs and looser ones on triples. The bases are jun-cc-pV(n+d)Z for H, B to F and Al to Cl, cc-pwCVnZ for the d block, and aug-cc-pwCVnZ less its highest diffuse shell for the heavier p block, with core potentials from Cu on. The d block's outer cores and the heavier p block's d shells are correlated, and other cores are frozen. On 14 small reactions of ours, the local approximation was 0.014 eV (0.6% of their mean size) from canonical CCSD(T) on average, and at most 0.04 eV (3%), and bound every complex a little too weakly.", "charges_and_bond_orders": "Charges, Wiberg's bond orders (both in intrinsic atomic orbitals) and frontier levels are ωB97M-V's in SMD. Atoms are numbered by their lines in that point's own structure, and angles are in degrees.", "free_energies": "A free energy adds to each method's energy the zero-point and thermal terms of a rigid rotor and harmonic oscillator, with Grimme's free-rotor entropy for soft modes, at 1 mol/L. Each state is the lowest arrangement that was found for it, with no symmetry number or entropy of conformers, so values are for one bond. Changes of conformer and of hydrogen bonds, the moves of protons away from an intermediate's centre or within the reactants' and products' complexes, and a metal's uptake of water are all taken to be fast.", "barriers_and_rates": "The barrier is the largest rise in free energy along the path, from the separate reactants, their complex, or any intermediate that is reached before that rise's top. B3LYP-D4, with estimated thermal terms, judges which minima off the path are so reached. But where such a minimum seemed deep enough to raise the barrier, and its way in lay within about 30 kJ/mol of that top, ωB97M-V at 25 °C settles it for all methods. Every method's barrier is along the path that is lowest by ωB97M-V, which needn't be its own lowest. Rates are Eyring's, with no tunnelling or recrossing. The continuum is that of pure water at 25 °C at every temperature, which is a rough stand-in for a hot or concentrated bath, and its own entropy is counted in the energy. Bringing molecules together costs a gas's entropy here, so a barrier from the separate reactants probably grows too fast with temperature, by roughly 15 kJ/mol in 100 K, and these rates give no reliable activation energy."}, "known_errors": "These calculations missed their check against measurements, in every method. On 31 measured rates of molecules in water, ωB97M-V's barriers are 13 kJ/mol (17%) off on average, which is over a hundredfold in rate. It orders 49 of 53 clearly different pairs of molecules' rates rightly, but its differences are about as far off as the measured ones are large. Against 19 etch rates of Si, Ge and their compounds, each taken as one site's barrier, it's 27 kJ/mol (30%) off, and orders only 16 of 21 clear pairs rightly, so it doesn't predict selectivities. Its 22 activation energies are 30 kJ/mol (51%) too low on average. No molecule tested an oxidation, fluoride's attack on Si, or any bond of Si or Ge but Si–O, and nothing tested HfO₂, ZrO₂, a low-k film or any III–V compound but AlN. For bonds of Ge, ωB97M-V rightly makes SiGe slower than Si in TMAH, but with a barrier 40 kJ/mol (46%) too high. That of Ge in H₂O₂ is 57 (83%) too high, which wrongly makes it slower than Si there, though it really etches far faster. In our oxidations by peroxides, ωB97M-V is on average 14 kJ/mol (about 12% of the barrier) above CCSD(T) at 100 highest saddles whose O–O is over 1.7 Å, by up to 49, but on average level with it at 292 shorter ones. So a barrier with a long O–O is probably too high, and its choice between two mechanisms with unlike O–O lengths is unreliable. The products' complex is the lowest oxidised form that was found, which may lie further steps beyond the last saddle. In our own tests, three new searches in place of the one, with an earlier and less thorough way of following them up, moved 102 barriers by 4 kJ/mol (6%) on average, 13 of them by over 10, and by at most 26. Converging and vibrating the structures again in a triple-zeta basis on every atom moved 21 smaller cases' barriers by 1.2 kJ/mol (1.4%) on average, and by at most 4. The forces leave out the grid's response. Adding it, on a finer grid, moved 34 structures' free energies by 0.3 kJ/mol on average (0.4% of a typical barrier), and by at most 3.", "separate_reactants": {"about": "The zero of every level is the cluster alone at 1 mol/L, and the etchant together with its waters at 1 mol/L, each in the continuum.", "cluster": {"centre": "Ge2", "centre's_charge": 0.37, "centre's_neighbours": [{"atoms": "Ge2–Si4", "group": "SiH₃, which leaves", "length_ang": 2.404, "bond_order": 0.96, "charge": 0.42}, {"atoms": "Ge2–O1", "group": "OH", "length_ang": 1.852, "bond_order": 0.73, "charge": -0.89, "hydrogen_bonds_accepted": 0, "angle_from_the_leaving_atom": 107}, {"atoms": "Ge2–Si3", "group": "SiH₃", "length_ang": 2.397, "bond_order": 0.97, "charge": 0.44, "angle_from_the_leaving_atom": 113}, {"atoms": "Ge2–Ge5", "group": "GeH₃", "length_ang": 2.45, "bond_order": 0.95, "charge": 0.27, "angle_from_the_leaving_atom": 113}], "highest_filled_eV": -9.115, "lowest_empty_eV": 0.834}, "etchant_with_its_waters": {"molecules": "C₂H₄O₃ + 3 H₂O", "highest_filled_eV": -11.032}}, "mechanism": "oxidation in several steps", "lowest_path_found": [{"point": "the reactants' complex", "molecules": "Ge₂Si₂H₁₀O + C₂H₄O₃ + 3 H₂O", "free_energy_at_25_C_kJ_per_mol": {"ωB97M-V": 12.0, "PBE0-D3(BJ)": 10.5, "r²SCAN-D4": 13.4, "LC-ωPBE-D3(BJ)": 9.6, "ωB97M-V in C-PCM": 23.0}, "energy_without_thermal_terms_by_ωB97M-V_kJ_per_mol": -43.1, "centre": "Ge2", "centre's_charge": 0.34, "centre's_neighbours": [{"atoms": "Ge2–Si5", "group": "SiH₃, which leaves", "length_ang": 2.403, "bond_order": 0.97, "charge": 0.45}, {"atoms": "Ge2–O1", "group": "OH", "length_ang": 1.865, "bond_order": 0.7, "charge": -0.79, "hydrogen_bonds_accepted": 2, "angle_from_the_leaving_atom": 103}, {"atoms": "Ge2–Si3", "group": "SiH₃", "length_ang": 2.402, "bond_order": 0.97, "charge": 0.43, "angle_from_the_leaving_atom": 113}, {"atoms": "Ge2–Ge4", "group": "GeH₃", "length_ang": 2.45, "bond_order": 0.96, "charge": 0.28, "angle_from_the_leaving_atom": 115}]}, {"point": "saddle 1", "what": "Between the two ends of its descents, Si5–O6 forms.", "unstable_mode_per_cm": "22i", "that_mode_mostly_changes": ["Si5–O6"], "free_energy_at_25_C_kJ_per_mol": {"ωB97M-V": 73.9, "PBE0-D3(BJ)": 72.0, "r²SCAN-D4": 69.0, "LC-ωPBE-D3(BJ)": 75.9, "ωB97M-V in C-PCM": 81.4}, "energy_without_thermal_terms_by_ωB97M-V_kJ_per_mol": 9.7, "centre": "Ge2", "centre's_charge": 0.32, "centre's_neighbours": [{"atoms": "Ge2–Si5", "group": "SiH₃, which leaves", "length_ang": 2.397, "bond_order": 0.96, "charge": 0.48}, {"atoms": "Ge2–O1", "group": "OH₂", "length_ang": 1.934, "bond_order": 0.58, "charge": -0.68, "hydrogen_bonds_accepted": 0, "angle_from_the_leaving_atom": 108}, {"atoms": "Ge2–Si3", "group": "SiH₃", "length_ang": 2.401, "bond_order": 0.98, "charge": 0.46, "angle_from_the_leaving_atom": 117}, {"atoms": "Ge2–Ge4", "group": "GeH₃", "length_ang": 2.448, "bond_order": 0.97, "charge": 0.3, "angle_from_the_leaving_atom": 115}], "other_changing_bonds": [{"atoms": "Si5–O6", "length_ang": 2.686, "bond_order": 0.07}]}, {"point": "intermediate 1", "what": "an intermediate with the bond whole", "molecules": "Ge₂Si₂C₂H₁₄O₄ + 3 H₂O", "free_energy_at_25_C_kJ_per_mol": {"ωB97M-V": 56.1, "PBE0-D3(BJ)": 54.2, "r²SCAN-D4": 46.0, "LC-ωPBE-D3(BJ)": 63.3, "ωB97M-V in C-PCM": 59.3}, "energy_without_thermal_terms_by_ωB97M-V_kJ_per_mol": -8.5, "centre": "Ge2", "centre's_charge": 0.25, "centre's_neighbours": [{"atoms": "Ge2–Si5", "group": "SiH₃(O), which leaves", "length_ang": 2.418, "bond_order": 0.86, "charge": 0.61}, {"atoms": "Ge2–O1", "group": "OH₂", "length_ang": 1.962, "bond_order": 0.55, "charge": -0.69, "hydrogen_bonds_accepted": 0, "angle_from_the_leaving_atom": 118}, {"atoms": "Ge2–Si3", "group": "SiH₃", "length_ang": 2.403, "bond_order": 0.98, "charge": 0.44, "angle_from_the_leaving_atom": 113}, {"atoms": "Ge2–Ge4", "group": "GeH₃", "length_ang": 2.451, "bond_order": 0.98, "charge": 0.29, "angle_from_the_leaving_atom": 115}]}, {"point": "saddle 2", "what": "Between the two ends of its descents, Ge2–O6 forms, Ge2–Si5 breaks and O6–O7 breaks.", "unstable_mode_per_cm": "426i", "that_mode_mostly_changes": ["O6–O7", "Ge2–O6"], "free_energy_at_25_C_kJ_per_mol": {"ωB97M-V": 69.3, "PBE0-D3(BJ)": 59.6, "r²SCAN-D4": 34.3, "LC-ωPBE-D3(BJ)": 89.3, "ωB97M-V in C-PCM": 73.2}, "energy_without_thermal_terms_by_ωB97M-V_kJ_per_mol": 9.9, "centre": "Ge2", "centre's_charge": 0.23, "centre's_neighbours": [{"atoms": "Ge2–Si5", "group": "SiH₃(O), which leaves", "length_ang": 2.482, "bond_order": 0.72, "charge": 0.71}, {"atoms": "Ge2–O1", "group": "OH₂", "length_ang": 1.975, "bond_order": 0.53, "charge": -0.69, "hydrogen_bonds_accepted": 0, "angle_from_the_leaving_atom": 125}, {"atoms": "Ge2–Si3", "group": "SiH₃", "length_ang": 2.409, "bond_order": 0.97, "charge": 0.44, "angle_from_the_leaving_atom": 110}, {"atoms": "Ge2–Ge4", "group": "GeH₃", "length_ang": 2.456, "bond_order": 0.97, "charge": 0.28, "angle_from_the_leaving_atom": 113}, {"atoms": "Ge2–O6", "group": "O(O)(Si)", "length_ang": 2.71, "bond_order": 0.14, "charge": -0.55, "hydrogen_bonds_accepted": 1, "angle_from_the_leaving_atom": 40}], "other_changing_bonds": [{"atoms": "Si5–O6", "length_ang": 1.8, "bond_order": 0.45}, {"atoms": "O6–O7", "length_ang": 1.584, "bond_order": 0.8}]}, {"point": "the products' complex", "molecules": "Ge₂Si₂H₁₀O₂ + C₂H₄O₂ + 3 H₂O", "free_energy_at_25_C_kJ_per_mol": {"ωB97M-V": -432.6, "PBE0-D3(BJ)": -413.8, "r²SCAN-D4": -420.1, "LC-ωPBE-D3(BJ)": -428.4, "ωB97M-V in C-PCM": -428.1}, "energy_without_thermal_terms_by_ωB97M-V_kJ_per_mol": -498.7, "centre": "Ge2", "centre's_charge": 0.86, "centre's_neighbours": [{"atoms": "Ge2–Si5", "group": "SiH₃(O), which leaves", "length_ang": 3.223, "bond_order": 0, "charge": 1.01}, {"atoms": "Ge2–O1", "group": "OH", "length_ang": 1.82, "bond_order": 0.76, "charge": -0.84, "hydrogen_bonds_accepted": 1}, {"atoms": "Ge2–Si3", "group": "SiH₃", "length_ang": 2.406, "bond_order": 0.94, "charge": 0.43}, {"atoms": "Ge2–Ge4", "group": "GeH₃", "length_ang": 2.447, "bond_order": 0.94, "charge": 0.28}, {"atoms": "Ge2–O6", "group": "O(Si)", "length_ang": 1.842, "bond_order": 0.67, "charge": -0.96, "hydrogen_bonds_accepted": 1}]}], "barrier": {"at_25_C_kJ_per_mol": {"ωB97M-V": 73.9, "PBE0-D3(BJ)": 72.0, "r²SCAN-D4": 69.0, "LC-ωPBE-D3(BJ)": 89.3, "ωB97M-V in C-PCM": 81.4}, "range_over_the_methods_kJ_per_mol": 20.3, "that_range_as_percent_of_ωB97M-V's_barrier": 27, "by_ωB97M-V_it_runs": "from the separate reactants to saddle 1", "its_parts_by_ωB97M-V_kJ_per_mol": {"energy_in_a_vacuum": 7.9, "the_continuum": 1.8, "zero_point_energy": 5.6, "thermal_enthalpy": -2.6, "minus_T_times_entropy": 61.1}, "the_same_rise_by_the_structures'_B3LYP-D4_kJ_per_mol": 65.1}, "rates": [{"celsius": 25, "barrier_by_ωB97M-V_kJ_per_mol": 73.9, "log10_of_the_rate_per_second_with_1_mol_per_L_of_etchant": {"ωB97M-V": -0.2, "PBE0-D3(BJ)": 0.2, "r²SCAN-D4": 0.7, "LC-ωPBE-D3(BJ)": -2.8, "ωB97M-V in C-PCM": -1.5}, "log10_of_the_dilute_rate_constant_from_the_separate_reactants_by_ωB97M-V_L_per_mol_s": -0.2}, {"celsius": 80, "barrier_by_ωB97M-V_kJ_per_mol": 85.6, "log10_of_the_rate_per_second_with_1_mol_per_L_of_etchant": {"ωB97M-V": 0.2, "PBE0-D3(BJ)": 0.5, "r²SCAN-D4": 0.9, "LC-ωPBE-D3(BJ)": -1.9, "ωB97M-V in C-PCM": -0.9}}], "net_reaction": {"about": "That bond's reaction with the neutral reagent, between separate molecules in the continuum with no explicit water, each at 1 mol/L but for water, which is pure. The path's own products may differ from these, as by taking up water. Against eight measured equilibria, ωB97M-V's net reactions are 28 kJ/mol (109%) too favourable for the four in which HF replaces a borate's OH, and 6 (47%) off on average for the rest.", "smiles": "CC(=O)OO + [OH][Ge]([SiH3])([SiH3])[GeH3] >> CC(=O)O + [OH][Ge]([SiH3])([GeH3])[O][SiH3]", "free_energy_at_25_C_kJ_per_mol": {"ωB97M-V": -446.8, "PBE0-D3(BJ)": -421.6, "r²SCAN-D4": -427.4, "LC-ωPBE-D3(BJ)": -440.4, "CCSD(T)": -450.2, "ωB97M-V in C-PCM": -443.1}, "energy_without_thermal_terms_by_ωB97M-V_kJ_per_mol": -452.0}, "other_saddles_or_held_points": {"about": "These are the structures' own B3LYP-D4 energies, with no thermal terms, above the reactants' complex. None is on the paths above.", "list": [{"between": ["intermediate 1", "an intermediate with the bond whole"], "is_a_saddle": true, "energy_kJ_per_mol": 50.7, "changing_bonds_ang": ["O–H 1.26", "O–H 1.16"]}, {"between": ["the reactants' complex", "an intermediate with the bond whole"], "is_a_saddle": true, "energy_kJ_per_mol": 52.8, "changing_bonds_ang": ["Si–O 2.47"]}, {"between": ["the reactants' complex", "an adduct"], "is_a_saddle": true, "energy_kJ_per_mol": 54.8, "changing_bonds_ang": ["O–H 1.19", "Ge–O 2.73", "O–H 1.41", "O–H 1.23", "O–H 1.08"]}, {"between": ["an adduct", "a side reaction's product"], "is_a_saddle": true, "energy_kJ_per_mol": 56.1, "changing_bonds_ang": ["O–Ge 2.73", "O–H 1.40", "O–H 1.08", "O–H 1.22", "O–H 1.20"]}, {"between": ["an adduct", "an adduct"], "is_a_saddle": true, "energy_kJ_per_mol": 57.2, "changing_bonds_ang": ["Si–O 2.26"]}, {"between": ["the products' complex", "an intermediate with the bond whole"], "is_a_saddle": true, "energy_kJ_per_mol": 58.1, "changing_bonds_ang": ["Ge–Si 2.48", "Ge–O 2.69", "Si–O 1.81", "O–O 1.58"]}, {"between": ["an adduct", "a side reaction's product"], "is_a_saddle": false, "energy_kJ_per_mol": 73.2, "changing_bonds_ang": ["O–Ge 3.46"]}]}, "starts_in_the_search": 7811, "doubts": ["Some of these results are doubtful; see the notes after them."], "series": ["Ge(OH)–SiH₃, with SiH₃ or GeH₃ on the centre, in which what changes is the number of GeH₃ groups on the centre", "Ge(GeH₃)(SiH₃)(OH)–SiH₃ with each etchant"], "structures_ang": {"the separate cluster": ["O 1.771 1.108 -0.641", "Ge 0.287 0.141 -0.099", "Si 0.921 -2.104 -0.653", "Si 0.048 0.493 2.266", "Ge -1.637 0.952 -1.382", "H 1.632 2.059 -0.512", "H 2.165 -2.480 0.067", "H -0.170 -3.029 -0.253", "H 1.152 -2.228 -2.116", "H 1.267 0.031 2.982", "H -0.153 1.938 2.547", "H -1.126 -0.265 2.771", "H -2.907 0.175 -0.982", "H -1.387 0.758 -2.891", "H -1.862 2.452 -1.104"], "the reactants' complex": ["O 0.191 -0.824 1.075", "Ge -0.336 -1.352 -0.634", "Si -1.359 -3.499 -0.297", "Ge -1.921 0.328 -1.450", "Si 1.748 -1.471 -1.825", "O 1.728 1.238 1.242", "O 1.898 1.554 -0.142", "C 1.089 2.549 -0.568", "C 1.425 2.925 -1.977", "O 0.237 3.066 0.126", "O 1.745 -2.746 2.300", "O -1.900 -0.017 2.570", "O -0.915 2.523 2.622", "H 1.125 0.414 1.191", "H -0.392 -4.429 0.344", "H -2.549 -3.364 0.582", "H -1.782 -4.064 -1.605", "H -2.981 -0.363 -2.332", "H -2.625 0.996 -0.254", "H -1.207 1.404 -2.287", "H 1.783 -2.730 -2.613", "H 1.902 -0.324 -2.753", "H 2.866 -1.480 -0.849", "H -1.624 0.934 2.602", "H 1.820 2.068 -2.537", "H 0.530 3.331 -2.465", "H 2.200 3.708 -1.941", "H 1.417 -3.586 1.944", "H 1.175 -2.062 1.875", "H -0.437 2.663 1.774", "H -2.678 -0.030 1.992", "H -1.576 3.231 2.654", "H -0.599 -0.593 1.637"], "saddle 1": ["O -0.949 -0.698 0.687", "Ge -0.010 -1.736 -0.647", "Si 1.827 -2.607 0.630", "Ge -1.738 -3.391 -1.162", "Si 0.547 -0.277 -2.466", "O 0.894 1.380 -0.380", "O 2.041 1.479 0.481", "C 1.832 1.095 1.727", "C 3.044 1.254 2.594", "O 0.756 0.653 2.133", "O -2.648 2.566 -1.469", "O -3.131 0.283 -0.144", "O -0.656 3.393 0.167", "H -2.990 1.133 -0.650", "H 2.435 -3.706 -0.163", "H 2.845 -1.556 0.873", "H 1.334 -3.138 1.925", "H -2.274 -4.018 0.138", "H -2.895 -2.720 -1.926", "H -1.116 -4.489 -2.045", "H 1.986 0.059 -2.535", "H -0.358 0.891 -2.544", "H 0.259 -1.108 -3.677", "H -1.828 -0.252 0.364", "H 3.901 1.645 2.033", "H 3.294 0.275 3.030", "H 2.795 1.939 3.420", "H -1.922 2.931 -0.893", "H -2.209 2.338 -2.304", "H -0.958 3.282 1.081", "H -3.726 0.510 0.586", "H -0.029 2.611 -0.001", "H -0.353 -0.021 1.138"], "intermediate 1": ["O 0.685 1.856 0.588", "Ge -1.120 1.165 0.928", "Si -2.343 3.077 0.138", "Ge -1.093 1.056 3.376", "Si -1.778 -0.883 -0.176", "O 0.105 -1.079 -0.518", "O 0.361 -2.282 -1.292", "C 0.831 -2.037 -2.519", "C 1.056 -3.310 -3.281", "O 1.050 -0.919 -2.958", "O 1.478 -1.670 1.770", "O 2.453 0.807 2.133", "O 1.378 1.586 -1.876", "H 1.419 1.459 1.181", "H -1.880 4.305 0.834", "H -3.795 2.896 0.393", "H -2.130 3.248 -1.323", "H -2.542 1.023 3.901", "H -0.376 2.290 3.957", "H -0.365 -0.219 3.844", "H -3.201 -0.441 0.268", "H -1.799 -2.194 0.534", "H -2.067 -0.933 -1.637", "H 0.968 1.748 -0.387", "H 0.427 -3.286 -4.183", "H 2.109 -3.343 -3.601", "H 0.817 -4.198 -2.683", "H 0.959 -1.474 0.949", "H 0.809 -1.796 2.461", "H 2.187 -0.151 2.055", "H 3.351 0.859 1.769", "H 1.183 0.670 -2.190", "H 0.863 2.171 -2.454"], "saddle 2": ["O 1.001 1.552 0.928", "Ge -0.957 1.346 0.781", "Si -1.442 3.640 0.231", "Ge -1.475 0.844 3.129", "Si -2.115 -0.184 -0.794", "O -0.397 -0.711 -0.892", "O -0.208 -1.935 -1.880", "C 0.996 -1.979 -2.414", "C 1.174 -3.192 -3.292", "O 1.885 -1.158 -2.219", "O 2.032 -0.285 2.419", "O 0.458 -2.182 1.323", "O 2.036 1.440 -1.423", "H 1.439 0.851 1.526", "H -2.901 3.831 0.039", "H -0.738 4.007 -1.026", "H -0.976 4.543 1.316", "H -0.461 1.557 4.046", "H -1.396 -0.675 3.380", "H -2.895 1.332 3.479", "H -3.278 0.644 -0.196", "H -2.675 -1.531 -0.484", "H -2.290 0.204 -2.222", "H 1.460 1.518 0.017", "H 1.613 -2.872 -4.248", "H 1.889 -3.866 -2.793", "H 0.230 -3.725 -3.463", "H 1.774 -0.142 3.343", "H 1.478 -1.050 2.105", "H -0.321 -2.290 1.890", "H 0.133 -1.657 0.554", "H 2.986 1.630 -1.461", "H 1.943 0.495 -1.699"], "the products' complex": ["O 0.520 0.921 -1.032", "Ge -0.861 1.461 0.024", "Si -1.885 3.242 -1.227", "Ge -0.164 1.688 2.359", "Si -3.325 -0.421 -0.856", "O -1.976 -0.005 -0.004", "O 1.690 -1.477 2.040", "C 2.631 -0.787 1.434", "C 3.820 -0.486 2.298", "O 2.535 -0.408 0.264", "O 0.289 -3.013 -1.841", "O -0.365 -2.167 0.675", "O -0.292 -0.656 -3.084", "H 1.188 0.385 -0.542", "H -1.093 4.474 -0.986", "H -1.874 2.907 -2.672", "H -3.278 3.438 -0.755", "H -0.622 0.441 3.133", "H -0.834 2.943 2.945", "H 1.364 1.833 2.423", "H -3.567 0.561 -1.944", "H -3.135 -1.771 -1.437", "H -4.505 -0.442 0.044", "H -0.962 -1.407 0.491", "H 4.625 -0.034 1.706", "H 3.507 0.216 3.088", "H 4.173 -1.403 2.793", "H 1.240 -3.180 -1.931", "H 0.122 -2.187 -2.363", "H -0.104 -2.501 -0.221", "H 0.886 -1.693 1.433", "H 0.023 -0.029 -2.384", "H 0.230 -0.445 -3.872"]}, "notes_on_the_results": {"doubts": ["For saddle 1: the surface is so flat that the vibrations don't confirm it as a saddle."]}, "run_times": ["search by a learned potential (OrbMol-v2) plus a model of solvation (33 atoms): 835 s on 32 vCPUs (AMD EPYC).", "convergence of saddles, with the descents to their ends, by B3LYP-D4 in C-PCM water, in PySCF, 15 runs (33 atoms): 128 to 3,426 s each on 16 vCPUs (AMD EPYC, Intel Xeon).", "relaxation of the lowest candidates by B3LYP-D4 in C-PCM water, in PySCF, 4 runs (33 atoms): 79 to 1,080 s each on 16 vCPUs (AMD EPYC, Intel Xeon).", "vibrations by B3LYP-D4 in C-PCM water, in PySCF, 5 runs (33 atoms): 1,322 to 1,644 s each on 32 vCPUs (AMD EPYC, Intel Xeon).", "def2-TZVPD single points in PySCF, in four functionals in SMD water, and in ωB97M-V also in C-PCM and a vacuum, 7 runs (33 atoms): 1,020 to 1,250 s each on 8 vCPUs (AMD EPYC, Intel Xeon).", "search by a learned potential (OrbMol-v2) plus a model of solvation, 3 runs (15 to 18 atoms): 43 to 634 s each on 16 vCPUs (AMD EPYC).", "relaxation of the lowest candidates by B3LYP-D4 in C-PCM water, in PySCF, 2 runs (15 to 16 atoms): 137 to 211 s each on 8 vCPUs (AMD EPYC).", "vibrations by B3LYP-D4 in C-PCM water, in PySCF, 3 runs (15 to 18 atoms): 187 to 268 s each on 16 vCPUs (AMD EPYC).", "relaxation of the lowest candidates by B3LYP-D4 in C-PCM water, in PySCF, 3 runs (8 to 18 atoms): 30 to 246 s each on 4 vCPUs (AMD EPYC).", "search by a learned potential (OrbMol-v2) plus a model of solvation, 2 runs (8 to 9 atoms): 22 to 279 s each on 4 vCPUs (AMD EPYC).", "vibrations by B3LYP-D4 in C-PCM water, in PySCF, 2 runs (8 to 9 atoms): 50 to 58 s each on 4 vCPUs (AMD EPYC).", "def2-TZVPD single points in PySCF, in four functionals in SMD water, and in ωB97M-V also in C-PCM and a vacuum, 5 runs (8 to 18 atoms): 44 to 447 s each on 4 vCPUs (AMD EPYC, Intel Xeon)."]}